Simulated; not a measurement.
{"formula": "Cu2HfTe3", "space_group": "C2/m", "property": "vacancy", "of": {"defect": "Hf vacancy", "charge": 0}, "method": {"name": "r²SCAN supercell, relaxed in a fixed cell", "program": "dft", "known_error": "In 25 pure metals the vacancy's energy was 0.3 eV from the measured one on average and up to 1.1 eV off, and five vacancies other than O's in compounds with a gap were 0.2 to 1.1 eV too low; no alloy or metallic compound was checked, and of magnetic compounds only two oxides, whose O vacancies were 0.3 and 0.9 eV too high."}, "notes": ["Only the neutral defect was calculated, though in a crystal with a gap a charged one may cost less.", "The values leave out spin–orbit coupling.", "The remaining notes are on the crystal's structure and ground state.", "The ground state's two gaps alone don't show whether spin–orbit coupling has inverted the bands.", "r²SCAN puts Cu's and Ag's filled d levels too high, so such a compound's gap is typically 0.6 to 1.1 eV too narrow, and can close."], "structure": {"cell": {"a": 20.421, "b": 4.079, "c": 7.314, "beta": 98.89}, "sites": [["Cu", "4i", 0.0487, 0, 0.1492], ["Cu", "4i", 0.2859, 0, 0.5752], ["Hf", "4i", 0.3535, 0, 0.9469], ["Te", "4i", 0.0807, 0, 0.8226], ["Te", "4i", 0.2496, 0, 0.2176], ["Te", "4i", 0.4152, 0, 0.6389]], "relaxed_in": "r²SCAN", "starting_structure": "a measured one from the Crystallography Open Database"}, "values": {"formation_energy_with_its_atom_put_in_its_element_eV": null, "element_as": null, "change_of_net_moment_muB": null}, "ground_state": {"method": "r²SCAN", "program": "dft", "energy_above_hull_meV_per_atom": 0, "magnetic_order": "none"}, "notes_on_the_results": {"notes": ["Its energy isn't settled. The electrons or holes that it frees crowd the bands of so small a supercell, which can make its energy far too high. In a supercell of 72 atoms that repeats every 12.2 Å, the calculation gave 3.47 eV for the vacancy, against hcp Hf (space group P6_3/mmc). That is after 0.60 eV was taken off, by an estimate, for electrons or holes that crowd the bands. A lone vacancy's energy in this crystal may be very different, so nothing here counts as a value. A learned potential (PET-OMat) gave DFT its first guess. Ten further starting structures for DFT had a new bond or two between the vacancy's anions, or one anion moved into the empty site. Those gave no clearly lower form."]}, "run_times": {"this_property": ["The learned potential PET-OMat, relaxations of a supercell with a vacancy (71 atoms, 1 defect position): 50 s on 16 vCPUs (AMD EPYC).", "r²SCAN relaxation in a fixed cell, 21 runs (9 k-points): from 1.7 min (71 atoms, 8 steps) to 8.0 min (71 atoms, 21 steps) on 16 vCPUs (AMD EPYC), summing to 74 min.", "r²SCAN single point, 26 runs: from 13 s (12 atoms, 162 k-points) to 7.8 min (71 atoms, 3×3×3 k-mesh, spin-polarised) on 16 vCPUs (AMD EPYC), summing to 64 min.", "r²SCAN single point (12 atoms, 54 k-points): 32 s on 4 vCPUs (AMD EPYC).", "Together these used 37 vCPU-hours.", "Its runs, timed or not, include those on the perfect crystal, but not any shared ones behind its element's energy."]}}